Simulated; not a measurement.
{"formula": "PrBr3", "space_group": "P6_3/m", "property": "band gap under pressure", "method": {"name": "r²SCAN+rVV10, from cells of slightly less and more volume with the shape and atoms relaxed, at 0 K", "program": "our DFT code", "known_error": "In our tests of r²SCAN on nine mostly stiff crystals without moments, the gap's dE/d ln V was on average 1.0 eV from the measured one and its dE/dP 7 meV per GPa, though a soft crystal's error per GPa can be many times that; none of those tests used our PAW files with 4f in the core."}, "notes": ["With 4f held in the core, the band edges are those of the other electrons, and the real crystal may have a 4f level between them.", "The remaining notes are on the crystal's structure and ground state.", "Pr is calculated as trivalent, with its 4f electrons held in the core, so their moment and levels are left out. Its PAW file is pslibrary's, regenerated with an added f projector that was set by agreement with VASP.", "The gap in r²SCAN+rVV10 is usually too narrow, but the 4f levels that are left out, above all Pr's and Tb's, can really lie inside a wide gap, and make the real one narrower still."], "caution": "Some of these results are doubtful; see the notes after them.", "values": {"gap_slope_with_pressure_meV_per_GPa": 28.3, "gap_slope_with_log_volume_eV": -0.95, "least_direct_gap_slope_with_log_volume_eV": -0.95, "hydrostatic_bulk_modulus_GPa": 33.7}, "structure": {"cell": {"a": 7.938, "c": 4.435}, "sites": [["Pr", "2c", "1/3", "2/3", 0.25], ["Br", "6h", 0.3842, 0.0859, 0.25]], "relaxed_in": "r²SCAN+rVV10", "starting_structure": "a measured one from the Crystallography Open Database"}, "ground_state": {"method": "r²SCAN+rVV10", "program": "our DFT code", "energy_above_hull_meV_per_atom": 0, "band_gap_eV": 3.86, "magnetic_order_without_4f_moments": "none"}, "notes_on_the_results": {"notes": ["With 2% less and more volume (steps of 0.02 in ln V), and the shape and atoms relaxed, the pressure changes by +0.71 and −0.63 GPa, which is a bulk modulus of 33.7 GPa. Each 1% of volume changes a by 0.50% and c by −0.01%.", "The r²SCAN+rVV10 gap changes by +17 meV when squeezed and by −21 meV when stretched, so dE/d ln V is −0.95 eV and dE/dP is 28.3 meV per GPa.", "The gap stays direct, so the least direct gap has nearly the same slope.", "A slope of under 1 eV in the volume is within the method's error, so even its sign is unsure.", "The remaining notes are on the crystal's structure and ground state.", "Only estimates put some other structures of this formula higher, so one may still be lower. They rest partly on a stored DFT result in VASP's r²SCAN, shifted by a fit to the scale of our DFT code's r²SCAN+rVV10, and partly on a structure that a learned potential relaxed, and DFT didn't."]}, "run_times": {"this_property": ["Our DFT code, r²SCAN+rVV10 relaxation in a fixed cell, 5 runs (8 atoms, 225 k-points): from 6 s (1 step) to 10 s (2 steps) on 16 vCPUs (AMD EPYC), summing to 38 s.", "Our DFT code, r²SCAN+rVV10 single point with band energies, 3 runs (8 atoms, 45 k-points, bands at 36 k-points): 10 to 13 s each on 4 vCPUs, summing to 35 s.", "Together these used 12 vCPU-minutes."]}}